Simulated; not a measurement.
{"material": "amorphous As₃₇Ga₂₃S₄₀", "family": "infrared chalcogenide glasses", "design": {"base": "S", "second": "As", "second_percent": 37, "third": "Ga", "third_percent": 23, "fourth": null, "fourth_percent": 0}, "nominal_atomic_percent": {"As": 37.0, "Ga": 23.0, "S": 40.0}, "method": "One cell of this glass, which learned potentials quenched from the melt and DFT then relaxed. One cell's values scatter about the glass's. The melts were cooled under a load, which was chosen to bring six trial glasses near their measured densities. So fast a quench leaves more disorder than a real glass has, and the composition may really crystallise or unmix. VASP then calculated the cells in r²SCAN+rVV10 at one k-point, without spin. A cell counts as relaxed if no force is over 0.15 eV/Å. A learned potential proposes how the ions follow a strain or a field, and directions in which it slides are pinned. That can leave one cell's modulus a fifth too high. The moduli are Voigt's averages, an upper bound. Neighbours are counted within 0.4 Å of the sum of their covalent radii but not across four-membered rings, and their means are over the atoms. The mean bond length averages each kind of bond's median. The formation energy is from the elements' crystals and molecules, whose runs had their own cutoff and k-meshes, with no correction. The electrons' responses are plain r²SCAN's. The spectrum is of independent electrons on a finer mesh, with the empty bands raised by HSE06's shift. Tauc's line is fitted where α is 100,000 to 400,000 per cm. The index is at 1550 nm, from that spectrum alone. The index leaves out the defects' absorption, below the Tauc gap or under 0.25 eV in r²SCAN. A nearly gapless cell's index can be a fifth from the others'.", "check_against_measurements": {"summary": "Against measurements on chalcogenide films and glasses, this method's mean error, and its root-mean-square error in a change, were: density 3% low and 4% (32 cases, and 1 with no value); Young's modulus 14% low and 20% (32 cases); index 7% high and 11% (18 cases); dielectric constant κ 4% high and 24% (8 cases, and 2 with no value); Tauc gap 22% low and 29% (27 cases). Over amorphous materials of all sorts, they were 1% high and 2% for 50 bond lengths, and 1% high and 13% for 53 coordination numbers. Between like materials the Tauc gap did no better than predicting no change. There were too few cases to judge dielectric constant κ. No formation energy or thermal conductivity was compared.", "properties": {"density": {"bar": "met", "least_change_taken_as_resolved": "10%"}, "Young's modulus": {"bar": "missed, with an error in a change of 20%, against a bar of 13% and 44% for predicting no change", "least_change_taken_as_resolved": "22%"}, "refractive index": {"bar": "missed, with an error in a change of 11%, against a bar of 3.5% and 22% for predicting no change", "least_change_taken_as_resolved": "13%"}, "mean bond length": {"bar": "missed, with an error in a change of 2.7% among films, against a bar of 2% and 22% for predicting no change", "least_change_taken_as_resolved": "4%"}, "mean coordination number": {"bar": "missed, with an error in a change of 13% (15% among films), against a bar of 10% and 69% for predicting no change", "least_change_taken_as_resolved": "17%"}}, "failed": {"Tauc gap, between like materials": "an error in a change of 29%, against a bar of 9% and 24% for predicting no change"}}, "atoms_in_the_cell": {"As": 37, "Ga": 23, "S": 40}, "density_g_per_cm3": 3.831, "youngs_modulus_gpa": 30.938, "mean_coordination": 3.04, "mean_bond_length_angstrom": 2.369, "formation_energy_ev_per_atom": -0.317, "refractive_index": 2.79, "tauc_gap_ev": 1.514, "bulk_modulus_gpa": 24.105, "shear_modulus_gpa": 12.028, "electronic_dielectric_constant": 7.5, "hse06_gap_between_levels_at_gamma_ev": 0.995, "failures": [], "structure_from_the_learned_potential": {"cubic_cell_side_angstrom": 13.478, "positions_angstrom": {"As": [[5.065, 2.63, 2.659], [13.292, 4.83, 10.074], [11.914, 12.341, 7.257], [10.085, 13.101, 5.825], [0.107, 10.538, 0.736], [8.951, 10.994, 5.234], [11.297, 6.33, 10.248], [3.769, 13.467, 4.317], [2.533, 7.606, 9.597], [1.046, 0.131, 13.011], [5.315, 1.765, 5.063], [10.65, 13.337, 9.2], [0.676, 6.479, 8.405], [3.345, 0.898, 2.056], [5.495, 11.852, 3.677], [8.585, 4.377, 3.249], [5.383, 5.604, 3.975], [9.676, 7.827, 5.505], [11.234, 7.173, 12.553], [1.025, 5.237, 12.193], [7.409, 6.517, 9.485], [0.737, 8.681, 10.925], [1.938, 11.366, 12.776], [9.56, 9.629, 7.191], [7.384, 9.266, 8.373], [0.336, 12.78, 1.806], [5.219, 12.841, 1.371], [6.925, 1.136, 1.888], [12.542, 5.43, 0.22], [12.542, 8.209, 9.188], [11.901, 10.994, 12.483], [0.949, 11.094, 10.52], [12.156, 13.408, 12.304], [11.758, 0.54, 1.214], [8.587, 8.448, 10.321], [7.103, 0.242, 4.202], [5.028, 7.738, 2.78]], "Ga": [[7.067, 9.061, 12.197], [11.48, 2.932, 4.697], [5.777, 7.629, 7.154], [2.687, 2.354, 8.267], [3.581, 5.556, 5.69], [12.959, 1.058, 6.909], [9.248, 2.574, 7.853], [11.863, 6.572, 3.345], [8.596, 2.63, 11.293], [10.984, 10.27, 3.889], [10.06, 10.972, 0.615], [8.408, 5.004, 5.652], [6.078, 4.41, 11.929], [2.724, 9.455, 7.958], [1.941, 6.235, 2.617], [8.268, 12.427, 11.399], [1.152, 11.085, 5.033], [3.089, 2.706, 11.798], [4.627, 11.615, 10.908], [3.475, 8.72, 4.382], [5.405, 1.06, 9.933], [9.073, 6.323, 13.391], [1.005, 3.556, 4.457]], "S": [[2.601, 3.511, 6.079], [1.017, 3.004, 12.652], [8.751, 0.8, 12.521], [3.166, 3.853, 9.864], [10.061, 12.806, 1.972], [11.868, 8.271, 4.948], [11.332, 2.822, 6.937], [7.316, 7.574, 0.391], [10.376, 9.25, 1.994], [0.726, 1.394, 8.695], [4.164, 0.519, 11.757], [9.891, 2.569, 3.223], [2.389, 10.353, 3.314], [4.459, 3.75, 13.276], [2.024, 4.002, 2.544], [7.468, 3.327, 6.75], [4.482, 9.451, 6.393], [3.418, 7.277, 1.306], [10.11, 3.23, 9.817], [9.944, 6.109, 6.889], [12.606, 4.947, 4.772], [0.809, 9.864, 6.895], [5.699, 6.391, 10.873], [13.345, 1.564, 4.597], [9.794, 6.104, 2.408], [6.512, 12.461, 9.873], [6.858, 6.793, 5.258], [13.372, 7.04, 1.687], [8.167, 4.212, 12.999], [1.936, 6.998, 4.819], [6.617, 2.968, 10.157], [9.884, 11.454, 10.085], [4.35, 6.035, 7.734], [2.298, 12.966, 5.815], [4.878, 9.676, 11.948], [7.913, 11.032, 13.174], [4.448, 0.982, 7.935], [2.914, 11.44, 9.317], [12.595, 11.811, 4.225], [8.839, 0.236, 7.715]]}}, "structure_relaxed_by_dft": {"cubic_cell_side_angstrom": 13.485, "positions_angstrom": {"As": [[5.583, 2.229, 2.608], [0.075, 5.032, 10.399], [11.898, 12.293, 7.115], [10.055, 13.127, 5.711], [0.264, 10.713, 0.657], [8.884, 11.018, 5.162], [11.35, 6.248, 10.278], [3.646, 0.192, 4.624], [2.621, 7.577, 9.45], [0.797, 0.407, 13.192], [4.953, 2.011, 5.78], [10.719, 13.29, 9.096], [0.703, 6.409, 8.374], [3.603, 0.8, 2.177], [5.515, 12.134, 4.223], [8.522, 4.376, 3.258], [5.344, 5.532, 3.943], [9.636, 7.858, 5.555], [11.137, 7.363, 12.483], [1.183, 6.32, 12.141], [7.401, 6.462, 9.508], [0.824, 8.576, 10.87], [2.014, 11.774, 12.725], [9.54, 9.707, 7.167], [7.381, 9.196, 8.348], [0.237, 12.684, 2.19], [5.076, 12.287, 1.76], [7.033, 0.417, 1.757], [12.709, 5.789, 0.068], [12.56, 8.123, 9.208], [11.996, 11.147, 12.467], [1.017, 11.115, 10.576], [11.938, 0.095, 12.515], [11.694, 0.482, 1.474], [8.568, 8.41, 10.314], [6.88, 0.759, 4.343], [5.077, 7.696, 2.771]], "Ga": [[7.019, 8.998, 12.191], [11.406, 2.955, 4.677], [5.788, 7.578, 7.108], [2.509, 2.447, 8.268], [3.566, 5.59, 5.655], [12.947, 1.019, 6.834], [9.31, 2.581, 7.912], [11.822, 6.607, 3.326], [8.624, 2.644, 11.354], [10.836, 10.262, 3.742], [10.095, 10.906, 0.506], [8.414, 5.001, 5.654], [6.053, 4.414, 11.945], [2.707, 9.462, 7.889], [1.949, 6.253, 2.6], [8.294, 12.397, 11.348], [1.225, 11.036, 5.032], [3.192, 2.625, 11.741], [4.712, 11.598, 10.778], [3.527, 8.685, 4.361], [5.58, 1.062, 9.866], [9.098, 6.366, 13.437], [0.922, 3.569, 4.35]], "S": [[2.473, 3.548, 6.106], [1.003, 2.333, 12.134], [8.599, 0.765, 12.583], [3.313, 3.809, 9.821], [10.026, 12.617, 2.058], [11.791, 8.325, 4.911], [11.362, 2.847, 6.938], [7.272, 7.556, 0.408], [10.442, 9.152, 1.848], [0.641, 1.373, 8.71], [4.251, 0.436, 11.581], [9.808, 2.552, 3.202], [2.572, 10.455, 3.349], [4.429, 3.704, 13.285], [2.054, 3.991, 2.496], [7.478, 3.404, 6.909], [4.501, 9.433, 6.396], [3.457, 7.254, 1.282], [10.232, 3.086, 9.913], [9.95, 6.117, 6.907], [12.58, 4.963, 4.745], [0.767, 9.795, 6.831], [5.686, 6.415, 10.908], [13.29, 1.571, 4.53], [9.775, 6.065, 2.386], [6.598, 12.438, 9.703], [6.836, 6.75, 5.195], [13.393, 7.2, 1.776], [8.152, 4.241, 12.996], [1.905, 7.021, 4.814], [6.689, 3.006, 10.123], [9.931, 11.443, 10.062], [4.356, 5.985, 7.72], [2.045, 13.006, 5.943], [4.851, 9.69, 11.884], [7.919, 10.993, 13.112], [4.393, 0.944, 7.793], [2.935, 11.448, 9.265], [12.659, 11.701, 4.068], [8.886, 0.242, 7.678]]}}, "run_times": ["melt and quench on a learned NEP in LAMMPS, and an anneal on PET-MAD-S 1.6, 6 runs (100 atoms): 789 to 1,328 s each on 4 vCPUs (AMD EPYC, Intel Xeon).", "r²SCAN+rVV10 relaxation in VASP, 6 runs (100 atoms): 342 to 1,153 s each on 16 vCPUs (AMD EPYC, Intel Xeon).", "r²SCAN response to a field in VASP, 2 runs (100 atoms): 1,699 to 6,613 s each on 16 vCPUs (AMD EPYC).", "r²SCAN+rVV10 force constants in VASP, 2 runs (100 atoms): 576 to 655 s each on 16 vCPUs (AMD EPYC).", "r²SCAN+rVV10 elastic constants in VASP, 6 runs (100 atoms): 638 to 1,183 s each on 16 vCPUs (AMD EPYC, Intel Xeon).", "HSE06 levels in VASP, 4 runs (100 atoms): 125 to 176 s each on 16 vCPUs (AMD EPYC, Intel Xeon).", "r²SCAN optical spectrum in VASP, 4 runs (100 atoms): 381 to 569 s each on 16 vCPUs (AMD EPYC).", "r²SCAN response to a field in VASP, with no result, 2 runs: 101 to 4,638 s each on 16 vCPUs (AMD EPYC, Intel Xeon)."]}